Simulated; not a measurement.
{"formula": "SrRh6Sn3Sb", "space_group": "P-6m2", "property": "relaxed structure and formation energy", "method": {"name": "r²SCAN", "program": "dft", "known_error": "On alloys and other crystals with few anions or none in our tests, it missed measured formation enthalpies by 0.05 eV per atom and volumes by 1.5% on average. Its competing phases and elements may have used any of our builds. Put on one zero, their energies agreed within 0.13 meV per atom in nine of ten, but about one magnetic run in fifty ended in another state."}, "notes": ["A learned potential took the relaxation's first steps, and DFT finished it. No distortion of lower symmetry was looked for, except any that an order of spins or orbitals brings, so the crystal may be unstable against one.", "The values with spin–orbit coupling rest on a further run, with no atom moved. All the others leave it out.", "The hull is built from a list of measured and predicted phases of these elements, in the same method. Most of those were relaxed by a learned potential and then loosely by DFT, which in a few left the potential's cell as it was.", "In our tests the cohesive energies of 22 transition metals missed by 0.4 eV per atom on average, and a compound carries its elements' errors in proportion.", "The states at the Fermi level are averaged over about 0.1 eV.", "A label such as Rh1 counts that element's sites, in the structure's order.", "The formation energy is relative to fcc Sr (ferromagnetic in r²SCAN, unlike the real metal; the moments lower that metal by about 8 meV per Sr atom), fcc Rh, grey Sn and rhombohedral Sb.", "Our list of phases has no other structure of this formula, so none was compared.", "r²SCAN puts grey tin, the reference for Sn, about 0.1 eV per atom too far below white tin, the metal (against the real difference in Mehl et al., arXiv:2010.07168). So a metal's formation energy can be about 0.1 eV too high for each Sn atom, as our fit to measured intermetallics also finds, with a wide scatter. That changes its energy above the hull only where elemental Sn is a competing phase."], "values": {"formation_energy_eV_per_atom": -0.556, "energy_above_hull_meV_per_atom": 0, "cohesive_energy_eV_per_atom": 4.81, "band_gap_eV": 0.0, "states_at_fermi_level_per_eV_per_atom": 0.35, "unenhanced_sommerfeld_coefficient_mJ_per_K2_per_mol_of_atoms": 0.84, "density_g_per_cm3": 9.67, "volume_Å3_per_atom": 18.46, "magnetic_order": "none", "formation_energy_with_spin_orbit_eV_per_atom": -0.551, "band_gap_with_spin_orbit_eV": 0.0, "states_at_fermi_level_with_spin_orbit_per_eV_per_atom": 0.36, "dimensions_of_bonding": 3, "is_polar": false, "nearest_neighbours_Å": {"Rh–Sb": 2.61, "Rh–Sn": 2.64, "Sr–Sn": 3.29}, "neighbours": {"Sr": "6 Sn at 3.29 Å and 6 Rh at 3.38 Å", "Rh1": "1 Sb at 2.61 Å, 4 Sn at 2.71 Å and 6 Rh at 3.07 Å", "Rh2": "2 Sn at 2.64 Å, 2 Sb at 2.64 Å, 6 Rh (2 at 2.92 and 4 at 3.07 Å) and 2 Sr at 3.38 Å", "Sn": "6 Rh (2 at 2.64 and 4 at 2.71 Å), 2 Sn at 3.12 Å and 2 Sr at 3.29 Å", "Sb": "9 Rh (3 at 2.61 and 6 at 2.64 Å) [tricapped trigonal prism]"}, "lowest_mixture_of_other_formulas": [{"formula": "Rh2Sn", "space_group": "Pnma", "share_of_atoms": 0.545, "formation_energy_eV_per_atom": -0.373, "structure_is_from": "the Materials Project"}, {"formula": "SrRh2SnSb", "space_group": "P4/nmm", "share_of_atoms": 0.455, "formation_energy_eV_per_atom": -0.749, "structure_is_from": "OQMD"}], "energy_above_that_mixture_meV_per_atom": -12}, "structure": {"cell": {"a": 7.587, "c": 4.074}, "sites": [["Sr", "1a", 0, 0, 0], ["Rh", "3j", 0.532, 0.468, 0], ["Rh", "3k", 0.2051, 0.7949, 0.5], ["Sn", "3k", 0.8037, 0.1963, 0.5], ["Sb", "1c", "1/3", "2/3", 0]], "relaxed_in": "r²SCAN", "before_relaxation": {"source": "a calculated one, made by putting other elements into a structure from the Materials Project or the Crystallography Open Database and relaxing it with the learned potential PET-OMat", "space_group": "P-6m2", "cell": {"a": 7.633, "c": 4.127}, "sites": [["Sr", "1a", 0, 0, 0], ["Rh", "3j", 0.5322, 0.4678, 0], ["Rh", "3k", 0.206, 0.794, 0.5], ["Sn", "3k", 0.8036, 0.1964, 0.5], ["Sb", "1c", "1/3", "2/3", 0]]}}, "notes_on_the_results": {"notes": ["No lower state came from starting with parallel spins."]}, "run_times": {"relaxation_and_ground_state": ["The learned potential PET-MAD, first guess at the structure, which DFT may not use (11 atoms): 16 s on 4 vCPUs (AMD EPYC).", "r²SCAN single point, 5 runs (11 atoms): from 13 s (225 k-points, light settings) to 31 s (225 k-points, spin-polarised, light settings) on 4 vCPUs (AMD EPYC), summing to 2.0 min.", "r²SCAN relaxation (11 atoms, 225 k-points, 5 steps): 12 s on 16 vCPUs (AMD EPYC).", "r²SCAN single point with band energies (11 atoms, 270 k-points, bands at 120 k-points): 22 s on 16 vCPUs (AMD EPYC).", "r²SCAN single point with density of states (11 atoms, 112 k-points, 896-point k-mesh for the density of states): 34 s on 4 vCPUs (AMD EPYC).", "r²SCAN+SOC single point with density of states (11 atoms, 112 k-points, 896-point k-mesh for the density of states): 34 s on 16 vCPUs (AMD EPYC).", "Together these used 29 vCPU-minutes."]}}